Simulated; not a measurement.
{"formula": "CaSnB2S6", "space_group": "R-3", "property": "elastic stiffness", "method": {"name": "r²SCAN, from the stresses under strains of about 1% with the atoms relaxed, at 0 K", "program": "dft", "known_error": "In our tests of r²SCAN on semiconductors and insulators without moments, the bulk modulus was typically 6% from the measured one (167 crystals), and the shear modulus 4%, mostly too high (57)."}, "notes": ["The constants are the independent ones, in Voigt's notation, with x along a and y in the plane of a and b.", "The first three moduli are a polycrystal's, as Hill's means of Reuss's and Voigt's bounds, and they give the sound speeds and the Debye temperature. The hydrostatic bulk modulus is a single crystal's, in the limit of zero pressure. The minimum conductivity is Cahill's estimate of what vibrations alone would carry in the same solid fully disordered, at high temperature, and isn't the crystal's.", "An elastically stable crystal can still have unstable vibrations.", "The values leave out spin–orbit coupling.", "The remaining notes are on the crystal's structure and ground state.", "The gap in r²SCAN is typically 20 to 30% too narrow, by our tests."], "structure": {"cell": {"a": 6.062, "c": 19.936}, "sites": [["Ca", "3a", 0, 0, 0], ["Sn", "3b", 0, 0, 0.5], ["B", "6c", 0, 0, 0.2381], ["S", "18f", 0.0118, 0.3039, 0.2429]], "relaxed_in": "r²SCAN", "starting_structure": "a calculated one from the Open Quantum Materials Database"}, "values": {"bulk_modulus_GPa": 55.7, "shear_modulus_GPa": 26.5, "young_modulus_GPa": 68.7, "poisson_ratio": 0.29, "elastically_stable": true, "elastic_constants_GPa": {"C11": 116, "C12": 42.5, "C13": 36.5, "C33": 63.2, "C44": 22.6, "C14": 5.0, "C15": -6.3}, "density_g_per_cm3": 2.93, "hydrostatic_bulk_modulus_GPa": 53.0, "bulk_modulus_bounds_GPa": [53.0, 58.5], "shear_modulus_bounds_GPa": [24.7, 28.4], "universal_anisotropy_index": 0.85, "bulk_over_shear_modulus": 2.1, "young_moduli_along_x_y_z_GPa": [85.8, 85.8, 46.4], "linear_compressibilities_along_x_y_z_per_TPa": [3.63, 3.63, 11.6], "longitudinal_sound_speed_km_per_s": 5.58, "transverse_sound_speed_km_per_s": 3.01, "mean_sound_speed_km_per_s": 3.36, "debye_temperature_K": 362, "minimum_lattice_thermal_conductivity_W_per_m_K": 0.84}, "ground_state": {"method": "r²SCAN", "program": "dft", "energy_above_hull_meV_per_atom": 74, "magnetic_order": "none"}, "run_times": {"this_property": ["r²SCAN relaxation in a fixed cell for the elastic constants, 5 runs (10 atoms, 100 k-points): from 6 s (1 step) to 12 s (5 steps) on 16 vCPUs (AMD EPYC), summing to 50 s."]}}